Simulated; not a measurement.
{"formula": "La4Ir2Te", "space_group": "R-3m", "property": "Mössbauer parameters", "of": {"nucleus": "193Ir"}, "method": {"name": "r²SCAN+rVV10", "program": "dft", "known_error": "These runs use's own PAW data, which differ from the ground state's."}, "notes": ["Spin–orbit coupling is left out, which can move the gradients at and beside Ir and Te. In our tests it moved some heavy elements' by next to nothing, and Bi's in Bi₂Se₃ by over half."], "structure": {"cell": {"a": 4.263, "c": 41.786}, "sites": [["La", "6c", 0, 0, 0.1259], ["La", "6c", 0, 0, 0.2804], ["Ir", "6c", 0, 0, 0.4255], ["Te", "3a", 0, 0, 0]], "relaxed_in": "r²SCAN+rVV10", "starting_structure": "a calculated one from the Alexandria database"}, "values": {"sites": {"Ir": {"isomer_shift_mm_per_s": 3.7, "quadrupole_splitting_mm_per_s": -0.73, "Vzz_1e21_V_per_m2": -4.72, "asymmetry": 0, "Vzz_axis": "along c"}}}, "ground_state": {"method": "r²SCAN+rVV10", "program": "dft", "energy_above_hull_meV_per_atom": 24, "magnetic_order": "none"}, "notes_on_the_results": {"notes": ["The parameters are for atoms at rest. Velocities are for the γ ray of 73 keV. The splitting has the sign of eQVzz, for the ground level's tabulated quadrupole moment Q of +751 mb (Stone, IAEA, INDC(NDS)-0833, 2021).", "By Löwdin's projections in the DFT code, Ir's d orbitals hold 8.16 electrons, and dxy + dx²−y² − (dxz + dyz)/2 − dz² is −0.03, with z along the axis of Vzz. These counts move charge from anions to cations, so they compare only between sites with like neighbours, and to about 0.03 electron. A positive imbalance makes Vzz more positive, but uneven p orbitals, which aren't counted, often outweigh it.", "The isomer shift is against Ir metal, from the density at the nucleus by a straight line that is fitted to the measured shifts of 7 sites. So few sites make the known error itself unsure, and five of them are complex ions, which we calculated in salts of our own choice."]}, "run_times": {"this_property": ["r²SCAN+rVV10 single point with electric field gradients (7 atoms, 2,000 k-points): 2.1 min on 4 vCPUs (Intel Xeon).", "r²SCAN+rVV10 single point with electric field gradients on a coarser k-mesh as a check (7 atoms, 1,024 k-points): 32 s on 4 vCPUs (Intel Xeon).", "r²SCAN+rVV10 single point (7 atoms, 432 k-points): 27 s on 4 vCPUs (AMD EPYC).", "Together these used 12 vCPU-minutes."]}}